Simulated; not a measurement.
{"formula": "K2Pu3O6", "space_group": "C2/m", "property": "relaxed structure and formation energy", "method": {"name": "r²SCAN", "program": "dft", "known_error": "On compounds of Pa to Cm in our tests, with or without rVV10, it missed over 50 measured formation enthalpies by 0.07 to 0.08 eV per atom and 147 volumes by 2.2% on average."}, "notes": ["A learned potential took the relaxation's first steps, and DFT finished it. No distortion of lower symmetry was looked for, except any that an order of spins or orbitals brings, so the crystal may be unstable against one.", "The values with spin–orbit coupling rest on a further run, with no atom moved and the spins started along c. All the others leave it out. With Pa to Cm we haven't tested the coupling's effect on the formation energy against measurement, and it can differ much between functionals and between programs.", "The hull is built from a list of measured and predicted phases of these elements, in the same method. Most of those were relaxed by a learned potential and then loosely by DFT, which in a few left the potential's cell as it was.", "In our tests the cohesive energies of Th to Cm missed by up to 1 eV per atom.", "The density takes Pu's mass number as 244.", "A label such as Pu1 counts that element's sites, in the structure's order.", "The formation energy is relative to bcc K, distorted δ-Pu (not its usual form, antiferromagnetic in r²SCAN, unlike the real metal) and O₂ molecules.", "Our list of phases has no other structure of this formula, so none was compared.", "A partly filled 5f shell has several states in r²SCAN, and a calculation can end in one that is up to 0.1 eV per atom above the lowest, with another gap and another ranking of the magnetic orders.", "The moments on plutonium are the spins alone, without the orbital moment, which opposes the spin and is usually as large or larger. The real moments on plutonium, and their order, may be quite different, or they may vanish.", "Plutonium has no stable isotope, so this crystal is radioactive.", "r²SCAN can give a metal moments that are too large, or that the real one lacks, and can choose the wrong order."], "caution": "Some of these results are doubtful; see the notes after them.", "values": {"formation_energy_eV_per_atom": -2.921, "energy_above_hull_meV_per_atom": 44, "cohesive_energy_eV_per_atom": 5.51, "band_gap_eV": 0.0, "states_at_fermi_level_per_eV_per_atom": 0.33, "unenhanced_sommerfeld_coefficient_mJ_per_K2_per_mol_of_atoms": 0.78, "density_g_per_cm3": 7.3, "volume_Å3_per_atom": 18.73, "magnetic_order": "ferromagnetic", "kind_of_order_is_decided_in_this_method": false, "net_moment_μB_per_formula_unit": 14.0, "formation_energy_with_spin_orbit_eV_per_atom": -2.921, "band_gap_with_spin_orbit_eV": 0.0, "states_at_fermi_level_with_spin_orbit_per_eV_per_atom": 0.49, "dimensions_of_bonding": 3, "is_polar": false, "nearest_neighbours_Å": {"Pu–O": 2.27, "K–O": 2.85}, "neighbours": {"K": "6 O (2 at 2.85, 2 at 2.86 and 2 at 2.88 Å)", "Pu1": "6 O (2 at 2.28 and 4 at 2.38 Å) [PuO₆ octahedron, angles 78 to 102°]", "Pu2": "6 O (2 at 2.27 and 4 at 2.35 Å) [PuO₆ octahedron, angles 78 to 103°]", "O1": "3 Pu (1 at 2.28 and 2 at 2.35 Å) and 2 K at 2.86 Å", "O2": "3 Pu (1 at 2.27, 1 at 2.35 and 1 at 2.38 Å) and 2 K at 2.85 and 2.88 Å"}, "shortest_distances_of_other_pairs_Å": {"Pu–Pu": 3.49, "K–K": 3.55, "K–Pu": 3.74}, "lowest_mixture_of_other_formulas": [{"formula": "KPuO2", "space_group": "R-3m", "share_of_atoms": 0.545, "formation_energy_eV_per_atom": -2.72, "structure_is_from": "Alexandria"}, {"formula": "Pu5O9", "space_group": "P-1", "share_of_atoms": 0.318, "formation_energy_eV_per_atom": -3.558, "structure_is_by_analogy": true}, {"formula": "K2PuO3", "space_group": "C2/c", "share_of_atoms": 0.136, "formation_energy_eV_per_atom": -2.559, "structure_is_by_analogy": true}], "energy_above_that_mixture_meV_per_atom": 44}, "structure": {"cell": {"a": 6.195, "b": 10.607, "c": 6.59, "beta": 107.9}, "sites": [["K", "4g", 0, 0.1675, 0], ["Pu", "2c", 0, 0, 0.5], ["Pu", "4h", 0, 0.3356, 0.5], ["O", "4i", 0.2617, 0, 0.321], ["O", "8j", 0.2213, 0.1744, 0.6745]], "relaxed_in": "r²SCAN", "before_relaxation": {"source": "a calculated one from the Alexandria database", "space_group": "C2/m", "cell": {"a": 6.13, "b": 10.608, "c": 6.681, "beta": 107.69}, "sites": [["K", "4g", 0, 0.1672, 0], ["Pu", "2c", 0, 0, 0.5], ["Pu", "4h", 0, 0.3349, 0.5], ["O", "4i", 0.2671, 0, 0.3261], ["O", "8j", 0.2198, 0.1709, 0.673]]}}, "notes_on_the_results": {"notes": ["The states at the Fermi level are averaged over about 0.1 eV. Its bands overlap so little that this average may be what gives it most of them, so they and the Sommerfeld coefficient are only rough.", "Through its 6 O, each Pu shares edges with 6 Pu. That count leaves out K.", "The relaxed crystal is itself among the listed phases, one from Alexandria.", "The magnetic order is undecided, since the lowest states are too close to rank with confidence.", "Any gap is under 0.05 eV, as the valence and conduction bands touch or nearly do. They are at most 0.02 eV apart. r²SCAN puts the filled 5f levels of plutonium too high and the empty ones too low, which can close a gap, and then makes its magnetic order unreliable. Such salts are usually insulators, so the real crystal may well have a gap."]}, "run_times": {"relaxation_and_ground_state": ["The learned potential PET-OMat, first guess at the structure, which DFT may not use (11 atoms): 7 s on 4 vCPUs (AMD EPYC).", "r²SCAN single point (11 atoms, 48 k-points, spin-polarised): 2.3 min on 4 vCPUs (AMD EPYC).", "r²SCAN single point, 24 runs (spin-polarised): from 30 s (11 atoms, 160 k-points, light settings) to 11 min (22 atoms, 256 k-points) on 16 vCPUs, summing to 57 min.", "r²SCAN relaxation, 5 runs (spin-polarised): from 2.5 min (11 atoms, 192 k-points, 7 steps) to 50 min (22 atoms, 256 k-points, 8 steps) on 16 vCPUs, summing to 91 min.", "r²SCAN single point with band energies, 3 runs (11 atoms, 8×8×8 k-mesh, spin-polarised): from 59 s (bands at 45 k-points) to 2.1 min (bands at 336 k-points) on 16 vCPUs, summing to 5.0 min.", "r²SCAN single point with density of states (11 atoms, 100 k-points, 800-point k-mesh for the density of states, spin-polarised): 28 s on 16 vCPUs (AMD EPYC).", "r²SCAN+SOC single point with density of states (11 atoms, 100 k-points, 800-point k-mesh for the density of states): 5.2 min on 16 vCPUs (Intel Xeon).", "Together these used 42 vCPU-hours."]}}